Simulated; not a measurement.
{"material": "amorphous SiO₂/largely crystalline HfO₂ with an oxide layer of 50% Ga and 50% Ta", "family": "dipole layers between amorphous silica and largely crystalline hafnia", "design": {"dopant": "Ta", "codopant": "Ga", "share": 50}, "added_cations_1e14_per_cm2": {"Ga": 3.63, "Ta": 3.63}, "method": "Learned potentials made this structure. NEP89 quenched the two films, and PET-MAD relaxed them, and then, with every mass set to 25 u, melted the middle of the stack at 5000 K, held it at 3200 K for 4.5 ps, cooled it to 1400 K in 9 ps and then to 100 K, and relaxed it. r²SCAN at 500 eV (PAW, Γ point, dipole correction) then relaxed it for up to 12 steps, towards 0.12 eV/Å. Atoms tagged 0 stayed where the potentials put them, and those tagged 2 moved as one body. The undoped stacks' and crystalline oxides' values were calculated beforehand in the DFT code, with the same PAW files. A threshold shift is the vacuum step of a blank, which is the same stack with a layer of HfO₂, less this stack's.", "check_against_measurements": "This method missed its check: for six elements, differences between mean shifts were 0.32 V off, where 0.25 was allowed and predicting no change gives 0.44. That supports a large change's direction, and not its size. The other quantities are unchecked. No measured shift was compared for Ga.", "limits": "There is no silicon channel, gate metal or fixed charge, and the layer was put at the interface by hand. The potentials have no explicit long-range electrostatics. PET-MAD's energies favour large dipoles more than r²SCAN's do, so it probably exaggerates differences between layers. The slab's free faces can set its gap. The melt's height is fixed by an assumed volume for each oxide, which the added thickness mostly repeats.", "note": "This is one small glass. Its step scatters from glass to glass by 0.6 to 1.2 V, depending on the layer, so only the mean of many is a prediction. A state's shares are as the DFT code divides it among the atoms, and another division would give other shares.", "zero_of_the_shifts": "The blank only adds HfO₂ to HfO₂, which should shift nothing, yet its vacuum step lies 0.26 ± 0.05 V from that of the stack with no layer, for an unknown cause. So the zero of these shifts is unsure by about that much, and those from the blank were mostly more negative than the measured ones.", "threshold_shift_of_all_cells_V": {"mean": 0.022, "standard_error": 0.058, "cells": 127, "mean_from_the_stack_with_no_layer": 0.29}, "r2SCAN": {"vacuum_step_hafnia_less_silica_eV": -2.807, "slab_gap_eV": 3.714, "highest_filled_state_shares": {"Si": 0.01, "O": 0.95, "Hf": 0.0, "Ga": 0.04, "Ta": 0.0}, "lowest_empty_state_shares": {"Si": 0.0, "O": 0.4, "Hf": 0.6, "Ga": 0.0, "Ta": 0.01}, "threshold_shift_V": 1.202, "largest_force_left_eV_per_angstrom": 0.084, "dopants": {"Ga": {"effective_coordination_number": 3.88, "oxygen_bond_angstrom": 1.842, "share_of_its_oxygens_on_Si": 0.43, "share_of_its_oxygens_on_Hf": 0.29}, "Ta": {"effective_coordination_number": 5.12, "oxygen_bond_angstrom": 1.93, "share_of_its_oxygens_on_Si": 0.32, "share_of_its_oxygens_on_Hf": 0.47}}, "Si_O_Si_bridges": 37, "oxygens_on_one_Si": 22, "O_O_bonds": 0}, "structure_from_the_learned_potentials": {"cell_angstrom": [10.5, 10.5, 29.0], "elements": "Si Si O O Si O O Si O Si Si Si O O O O Si Si O O O O Si O O O O O Si O Si O O O O O Si O Si O Si O O O O O O O O O Si O Si Si Si Si O Si O O O O O Si Si O O O O O O Si O Hf O Hf O O O O O O O O O Hf O Hf Hf O O O O O O Hf Hf O Hf Hf O O O O O O Hf Hf O Hf Hf Hf O O Hf O Hf O O Hf O Hf O O Hf Hf O Hf O O O O O O Hf O O O O Hf O Hf O O O O Ga Ta O O O O Ga Ta O O O Ta Ga O Ga O O O O O O Ta", "tags": "011000010001101000101101010110100101011010111000000101110001111011010101222121111121211212211212111121122221112122212222222212112221112211221111111111111111111111111111", "positions_angstrom": [[4.136, 7.156, 6.228], [6.342, 1.918, 11.394], [7.813, 1.993, 10.731], [8.192, 3.64, 8.547], [0.783, 10.255, 5.88], [3.46, 0.611, 8.912], [5.888, 6.121, 8.447], [2.552, 7.034, 10.853], [10.328, 5.417, 7.825], [1.398, 2.364, 6.374], [1.23, 7.497, 5.799], [8.923, 0.86, 15.762], [2.095, 8.224, 11.83], [1.045, 3.868, 5.95], [2.943, 2.828, 10.246], [9.166, 0.664, 8.745], [3.33, 0.616, 7.305], [4.938, 7.411, 8.844], [7.272, 8.942, 18.184], [4.761, 0.127, 6.766], [6.331, 5.89, 12.718], [4.003, 9.905, 13.945], [5.347, 4.935, 7.425], [1.945, 1.859, 18.647], [4.253, 4.158, 8.334], [10.249, 0.176, 16.452], [7.31, 9.97, 6.981], [1.406, 6.636, 9.753], [1.89, 6.298, 16.553], [4.71, 5.647, 6.109], [8.468, 3.333, 10.098], [0.608, 2.029, 7.755], [0.932, 1.259, 5.245], [1.1, 0.884, 10.047], [3.703, 7.352, 7.787], [2.626, 5.66, 11.795], [5.804, 9.42, 7.05], [1.128, 3.251, 13.168], [6.946, 7.4, 12.78], [8.168, 1.87, 6.6], [10.453, 1.611, 9.18], [9.794, 10.191, 6.477], [6.244, 3.196, 12.436], [5.388, 2.23, 10.092], [1.488, 0.307, 13.42], [0.265, 6.257, 5.356], [1.03, 7.616, 7.429], [5.348, 8.243, 5.982], [2.071, 10.156, 6.899], [5.714, 8.797, 8.553], [7.937, 3.423, 6.973], [10.04, 2.921, 10.067], [8.584, 0.428, 7.224], [2.688, 1.194, 10.2], [4.38, 3.5, 9.837], [3.127, 0.452, 13.064], [6.418, 3.913, 6.796], [10.377, 4.962, 6.263], [2.784, 7.264, 5.372], [4.066, 7.323, 10.241], [9.44, 7.478, 9.207], [5.055, 4.683, 10.736], [9.832, 9.434, 11.621], [0.256, 6.779, 8.594], [6.368, 4.643, 11.709], [7.221, 7.929, 11.278], [2.973, 2.084, 6.675], [0.112, 5.846, 12.894], [0.846, 8.879, 5.029], [1.198, 5.676, 15.15], [8.918, 4.305, 6.018], [8.437, 5.159, 17.002], [3.572, 0.334, 23.907], [10.192, 7.331, 22.443], [6.058, 2.082, 22.143], [8.656, 5.606, 19.84], [6.056, 5.581, 22.15], [2.247, 7.198, 19.741], [7.37, 3.982, 16.81], [7.475, 3.798, 19.604], [4.745, 3.803, 20.21], [0.738, 7.248, 17.14], [0.806, 9.08, 22.151], [7.674, 6.164, 18.069], [0.804, 5.582, 22.156], [5.861, 3.817, 18.108], [9.938, 0.412, 20.294], [2.279, 2.082, 23.535], [4.714, 8.219, 15.367], [8.82, 3.83, 23.912], [8.781, 2.087, 21.948], [9.64, 2.101, 14.971], [5.49, 9.918, 16.078], [3.534, 2.089, 21.951], [9.861, 9.108, 18.531], [10.191, 3.832, 22.44], [3.596, 2.146, 19.809], [8.012, 0.055, 14.674], [0.831, 3.689, 18.678], [8.586, 2.114, 19.872], [6.056, 9.081, 22.148], [4.391, 3.677, 16.783], [8.955, 5.848, 15.68], [3.532, 9.08, 21.954], [3.57, 3.831, 23.91], [8.778, 5.581, 21.955], [2.278, 5.58, 23.54], [3.465, 8.972, 19.864], [7.357, 7.332, 20.115], [8.445, 9.157, 19.857], [2.278, 9.08, 23.538], [0.406, 0.373, 18.297], [8.82, 0.334, 23.902], [8.819, 7.331, 23.913], [7.527, 9.08, 23.536], [9.994, 7.177, 20.223], [10.195, 0.332, 22.435], [6.379, 3.83, 23.961], [3.529, 5.581, 21.953], [7.529, 2.082, 23.532], [3.569, 7.331, 23.908], [4.944, 0.332, 22.437], [6.381, 0.333, 23.961], [1.129, 3.83, 23.967], [3.425, 5.559, 19.777], [7.527, 5.58, 23.538], [9.714, 4.911, 18.034], [6.104, 0.255, 14.193], [1.132, 0.332, 23.961], [1.129, 7.334, 23.971], [6.379, 7.332, 23.964], [7.38, 0.477, 19.703], [4.249, 0.317, 20.359], [7.806, 1.096, 16.984], [4.941, 3.831, 22.436], [8.781, 9.078, 21.953], [2.238, 3.93, 20.074], [1.865, 9.56, 18.849], [0.807, 2.083, 22.148], [4.942, 7.329, 22.437], [5.21, 1.864, 18.459], [6.264, 0.193, 17.811], [5.032, 5.66, 18.492], [5.865, 7.276, 16.621], [7.825, 4.599, 10.915], [3.469, 4.549, 14.243], [0.846, 1.862, 14.417], [1.819, 4.914, 13.318], [3.55, 1.947, 13.418], [6.108, 0.589, 12.229], [5.515, 1.904, 15.071], [8.396, 7.348, 13.514], [0.768, 9.186, 12.641], [6.046, 7.412, 18.524], [9.915, 2.205, 18.371], [5.98, 8.269, 13.765], [3.16, 7.16, 16.043], [9.962, 6.789, 14.35], [8.887, 8.288, 10.694], [2.13, 5.155, 17.761], [0.717, 7.847, 18.853], [4.724, 7.31, 20.296], [4.825, 9.0, 18.415], [0.388, 8.365, 14.278], [3.222, 0.337, 11.451], [2.18, 2.231, 15.674], [10.017, 3.904, 20.33], [3.868, 2.908, 15.135]]}, "structure_after_r2SCAN": {"cell_angstrom": [10.5, 10.5, 29.0], "elements": "Si Si O O Si O O Si O Si Si Si O O O O Si Si O O O O Si O O O O O Si O Si O O O O O Si O Si O Si O O O O O O O O O Si O Si Si Si Si O Si O O O O O Si Si O O O O O O Si O Hf O Hf O O O O O O O O O Hf O Hf Hf O O O O O O Hf Hf O Hf Hf O O O O O O Hf Hf O Hf Hf Hf O O Hf O Hf O O Hf O Hf O O Hf Hf O Hf O O O O O O Hf O O O O Hf O Hf O O O O Ga Ta O O O O Ga Ta O O O Ta Ga O Ga O O O O O O Ta", "tags": "011000010001101000101101010110100101011010111000000101110001111011010101222121111121211212211212111121122221112122212222222212112221112211221111111111111111111111111111", "positions_angstrom": [[4.136, 7.156, 6.228], [6.369, 1.88, 11.332], [7.858, 1.979, 10.727], [8.192, 3.64, 8.547], [0.783, 10.255, 5.88], [3.46, 0.611, 8.912], [5.888, 6.121, 8.447], [2.579, 6.979, 10.819], [10.328, 5.417, 7.825], [1.398, 2.364, 6.374], [1.23, 7.497, 5.799], [9.037, 0.717, 15.604], [2.125, 8.135, 11.837], [1.045, 3.868, 5.95], [2.988, 2.784, 10.288], [9.166, 0.664, 8.745], [3.33, 0.616, 7.305], [4.938, 7.411, 8.844], [7.45, 8.676, 17.981], [4.761, 0.127, 6.766], [6.316, 5.859, 12.673], [4.052, 9.681, 13.862], [5.347, 4.935, 7.425], [2.125, 1.559, 18.449], [4.253, 4.158, 8.334], [10.376, -0.023, 16.218], [7.31, 9.97, 6.981], [1.408, 6.609, 9.745], [2.021, 6.076, 16.368], [4.71, 5.647, 6.109], [8.496, 3.327, 10.087], [0.608, 2.029, 7.755], [0.932, 1.259, 5.245], [1.096, 0.87, 10.051], [3.703, 7.352, 7.787], [2.728, 5.574, 11.698], [5.804, 9.42, 7.05], [1.267, 3.054, 12.995], [7.027, 7.324, 12.673], [8.168, 1.87, 6.6], [10.46, 1.606, 9.173], [9.794, 10.191, 6.477], [6.236, 3.141, 12.398], [5.44, 2.21, 10.02], [1.546, 0.152, 13.409], [0.265, 6.257, 5.356], [1.03, 7.616, 7.429], [5.348, 8.243, 5.982], [2.071, 10.156, 6.899], [5.714, 8.797, 8.553], [7.937, 3.423, 6.973], [10.067, 2.928, 10.054], [8.584, 0.428, 7.224], [2.686, 1.158, 10.201], [4.403, 3.465, 9.81], [3.174, 0.245, 13.012], [6.418, 3.913, 6.796], [10.377, 4.962, 6.263], [2.784, 7.264, 5.372], [4.085, 7.315, 10.24], [9.451, 7.499, 9.188], [5.078, 4.645, 10.708], [9.835, 9.416, 11.638], [0.256, 6.779, 8.594], [6.378, 4.596, 11.68], [7.234, 7.906, 11.19], [2.973, 2.084, 6.675], [0.241, 5.649, 12.732], [0.846, 8.879, 5.029], [1.344, 5.465, 14.972], [8.918, 4.305, 6.018], [8.592, 4.86, 16.772], [3.754, 0.058, 23.674], [10.374, 7.055, 22.21], [6.24, 1.806, 21.91], [8.84, 5.317, 19.602], [6.237, 5.305, 21.918], [2.424, 6.935, 19.544], [7.502, 3.7, 16.6], [7.66, 3.521, 19.406], [4.924, 3.55, 20.0], [0.837, 6.984, 16.949], [0.988, 8.804, 21.918], [7.858, 5.891, 17.838], [0.986, 5.306, 21.924], [6.033, 3.545, 17.927], [10.138, 0.146, 20.065], [2.461, 1.806, 23.302], [4.831, 8.051, 15.235], [9.002, 3.554, 23.679], [8.963, 1.811, 21.715], [9.729, 2.011, 14.886], [5.623, 9.73, 15.944], [3.716, 1.813, 21.718], [10.034, 8.85, 18.303], [10.373, 3.556, 22.207], [3.781, 1.879, 19.577], [8.103, -0.037, 14.508], [1.026, 3.394, 18.428], [8.771, 1.826, 19.638], [6.238, 8.805, 21.915], [4.414, 3.401, 16.777], [9.076, 5.54, 15.439], [3.714, 8.804, 21.722], [3.752, 3.555, 23.677], [8.96, 5.304, 21.722], [2.46, 5.304, 23.307], [3.641, 8.704, 19.634], [7.543, 7.036, 19.898], [8.625, 8.864, 19.634], [2.459, 8.804, 23.306], [0.587, 0.101, 18.054], [9.002, 0.058, 23.669], [9.001, 7.055, 23.68], [7.708, 8.804, 23.303], [10.176, 6.908, 20.0], [10.376, 0.056, 22.202], [6.561, 3.554, 23.728], [3.711, 5.304, 21.72], [7.71, 1.806, 23.299], [3.751, 7.054, 23.675], [5.126, 0.056, 22.204], [6.563, 0.057, 23.728], [1.311, 3.554, 23.734], [3.59, 5.289, 19.53], [7.708, 5.304, 23.305], [9.869, 4.596, 17.797], [6.185, 0.108, 14.059], [1.313, 0.056, 23.728], [1.311, 7.057, 23.738], [6.56, 7.056, 23.731], [7.567, 0.182, 19.548], [4.429, 0.041, 20.128], [7.966, 0.884, 16.878], [5.123, 3.555, 22.203], [8.962, 8.802, 21.72], [2.428, 3.648, 19.83], [2.05, 9.277, 18.602], [0.988, 1.807, 21.915], [5.123, 7.053, 22.204], [5.421, 1.601, 18.303], [6.433, -0.069, 17.658], [5.224, 5.396, 18.28], [6.033, 7.044, 16.402], [7.85, 4.578, 10.927], [3.61, 4.358, 14.124], [0.926, 1.751, 14.308], [1.949, 4.725, 13.17], [3.647, 1.713, 13.412], [6.128, 0.527, 12.126], [5.617, 1.73, 15.03], [8.509, 7.161, 13.322], [0.778, 9.076, 12.618], [6.228, 7.136, 18.297], [10.101, 1.923, 18.147], [6.15, 8.245, 13.685], [3.295, 6.958, 15.92], [10.061, 6.575, 14.172], [8.9, 8.319, 10.65], [2.276, 4.933, 17.568], [0.895, 7.591, 18.648], [4.905, 7.045, 20.066], [4.994, 8.717, 18.194], [0.447, 8.171, 14.212], [3.226, 0.233, 11.402], [2.22, 2.158, 15.597], [10.214, 3.619, 20.098], [3.96, 2.738, 15.057]]}, "run_times": ["melt and quench of 2 cells with the learned potential PET-MAD, 64 runs (168 atoms): 1,980 to 5,431 s each on 4 vCPUs (AMD EPYC, Intel Xeon).", "r²SCAN relaxation, 128 runs (168 atoms): 87 to 1,129 s each on 16 vCPUs (AMD EPYC, Intel Xeon).", "HSE06 single point, 4 runs (168 atoms): 411 to 964 s each on 16 vCPUs (AMD EPYC, Intel Xeon)."]}